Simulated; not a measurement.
{"material": "amorphous Hf₆₇Mg₃₃ oxynitride with 13% N", "nominal_atomic_percent": {"Hf": 26.09, "Mg": 12.85, "N": 7.94, "O": 53.12}, "how_its_cells_were_made": "The learned potential PET-MAD-S 1.6 cooled 6 melts of about 101 atoms (starting temperature 4400 to 4500 K) at 97 to 99 K/ps, with its pressure corrected to DFT's, to 45% of their starting temperature, and then to 300 K in a few ps. VASP, in r²SCAN+rVV10 without spin, then relaxed each glass's atoms and volume at 0 K. Springs kept the hot anions from pairing. So fast a quench leaves more disorder than a real glass has, and the composition may really crystallise or unmix.", "cell": "Number 5 of 6. One cell's values scatter about the glass's.", "atoms_in_the_cell": {"Hf": 26, "Mg": 13, "N": 8, "O": 53}, "structure": {"method": "A learned potential's quench, last relaxed in r²SCAN+rVV10 by our DFT code.", "cubic_cell_side_angstrom": 10.683, "positions_angstrom": {"Hf": [[7.75, 9.98, 9.43], [6.9, 6.04, 4.74], [6.51, 5.47, 10.61], [2.59, 1.08, 10.54], [4.27, 4.78, 1.89], [10.42, 2.04, 7.1], [1.77, 8.98, 1.67], [0.3, 9.85, 7.82], [7.31, 8.86, 3.45], [5.35, 3.49, 5.74], [2.6, 4.01, 9.34], [10.36, 0.06, 4.57], [8.47, 8.03, 6.82], [7.09, 0.78, 5.81], [0.26, 4.88, 7.3], [9.03, 6.11, 2.09], [4.86, 1.08, 2.64], [2.84, 1.56, 7.21], [10.14, 3.5, 3.83], [5.17, 6.13, 7.6], [8.06, 1.0, 1.77], [10.56, 7.07, 9.62], [10.37, 3.9, 10.59], [5.6, 2.66, 9.11], [0.59, 7.68, 4.81], [5.0, 8.69, 0.97]], "Mg": [[2.68, 4.83, 5.04], [5.48, 9.12, 6.66], [2.37, 2.26, 3.78], [10.39, 0.8, 10.55], [3.94, 7.35, 4.02], [8.4, 2.21, 9.28], [7.12, 3.51, 2.96], [2.58, 7.12, 7.1], [3.06, 6.73, 10.47], [1.43, 5.35, 2.35], [3.27, 9.28, 8.67], [2.81, 10.07, 5.2], [8.0, 4.9, 7.98]], "N": [[1.08, 0.57, 6.32], [9.75, 0.7, 8.55], [1.29, 2.68, 10.55], [1.52, 3.22, 7.57], [0.79, 5.3, 9.28], [10.2, 8.98, 6.03], [3.62, 2.1, 9.08], [5.02, 6.61, 0.83]], "O": [[0.96, 7.49, 0.58], [0.13, 6.69, 3.15], [3.81, 2.84, 2.43], [1.4, 4.0, 3.85], [9.38, 6.3, 7.51], [1.96, 0.08, 8.86], [10.01, 3.7, 5.86], [4.07, 0.33, 0.98], [3.51, 8.61, 2.52], [6.84, 1.08, 9.53], [6.79, 6.31, 8.81], [3.91, 10.5, 6.84], [6.25, 9.88, 4.97], [8.53, 5.03, 3.86], [8.07, 7.8, 1.95], [9.56, 3.57, 8.43], [7.34, 9.8, 7.33], [6.26, 10.1, 2.17], [4.28, 7.97, 7.66], [9.34, 8.62, 8.74], [8.7, 2.37, 3.06], [10.38, 4.43, 1.87], [4.99, 4.04, 10.63], [1.36, 8.14, 8.37], [2.53, 8.14, 5.28], [1.15, 10.62, 0.85], [7.38, 4.95, 1.61], [9.2, 5.97, 10.67], [6.18, 2.01, 7.08], [9.17, 2.28, 0.39], [5.69, 4.54, 3.86], [6.89, 4.77, 6.34], [6.55, 7.34, 6.4], [4.86, 4.05, 7.76], [6.19, 9.04, 10.08], [8.42, 7.57, 4.75], [2.61, 5.02, 0.72], [3.25, 8.72, 10.59], [3.15, 5.77, 3.23], [4.29, 5.74, 5.78], [7.24, 3.81, 9.43], [5.86, 7.44, 3.7], [8.81, 10.35, 0.42], [1.28, 6.04, 6.0], [3.44, 2.84, 5.58], [0.45, 1.64, 3.72], [3.35, 5.89, 8.7], [8.67, 10.43, 3.44], [6.15, 1.98, 4.47], [9.04, 1.18, 5.76], [6.43, 2.09, 1.72], [0.84, 9.34, 3.54], [3.38, 0.58, 3.85]]}}, "density": {"method": "The volume that VASP's r²SCAN+rVV10 gave after the learned potential's quench.", "known_error": "It was 4% from the measured density (root mean square) in 45 oxide glasses and dense films.", "g_per_cm3": 8.06}, "thermal_conductivity": {"method": "Calculated by the harmonic theory of Allen and Feldman, in r²SCAN+rVV10 without spin, by our plane-wave PAW DFT code. That relaxed the cell's atoms again at its volume, to 0.003 eV/Å, and found its force constants by perturbation theory, at 500 eV and Γ. They were interpolated to 4×4×4 wavevectors, with the long-ranged forces of the Born charges. A mode's diffusivity sums its couplings to the others by the heat flux, and we gave that sum's delta function a Gaussian's standard deviation of 1.2 meV, which is four spacings of the lower half of the modes. The modes have Bose–Einstein statistics, and the structure is frozen at every temperature. Anharmonicity, the long free paths of sound waves, any electrons' heat and a film's interfaces are left out.", "known_error": "It usually reads low, and it failed its check on films. For about 55 bulk oxide glasses at room temperature, it gave a median 0.8 of the measured value, and 0.65 to 1.1 for eight in ten. About a quarter of those were measured as diffusivities, which we multiplied by our own heat capacities. For 19 oxide and nitride films the median was 0.8 too, but that range was 0.5 to 1.6, and it predicted the changes between one laboratory's films no better than assuming none. In–Zn and In–Ga–Zn oxides read 0.45 to 0.75, and no oxide of Hf or Zr could be checked. Other temperatures are nearly unchecked, and the cold values can be much lower still, as Si₃N₄'s was at 100 K.", "at_300_k_w_per_m_k": 0.835, "along_x_y_and_z_at_300_k_w_per_m_k": [0.787, 0.947, 0.769], "by_temperature_w_per_m_k": {"100 K": 0.392, "150 K": 0.554, "200 K": 0.679, "250 K": 0.77, "300 K": 0.835, "400 K": 0.915, "500 K": 0.959, "600 K": 0.985}}, "dielectric_response": {"method": "Perturbation theory in r²SCAN+rVV10 by our DFT code, on a shifted 2×2×2 mesh, with the ions' part from the harmonic modes at Γ. One soft mode can dominate that part in a cell.", "known_error": "These weren't themselves checked against measurements. In 356 oxide cells both constants were a median 2% above those of a method in VASP, whose static constant erred by about 25% against measured oxides. That one was 1.6 to 1.8 times too high for five of nine films with much La or Zr, and only 0.4 to 0.6 of the four highest measured constants, those of Nb₂O₅, SrTa₂O₆, LaLuO₃ and a bismuth borate.", "electronic_dielectric_constant": 4.36, "static_dielectric_constant": 19.8, "mean_born_charges_e": {"Hf": 4.85, "Mg": 2.11, "N": -3.06, "O": -2.43}}, "run_times": ["r²SCAN+rVV10 relaxation, perturbation theory with a field and Allen–Feldman sums in our DFT code (100 atoms): 707 s on 16 vCPUs (AMD EPYC)."]}